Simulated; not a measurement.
{"formula": "NaBa3TaO6", "space_group": "R-3c", "property": "effective masses", "method": {"name": "r²SCAN without spin–orbit coupling or phonons, as the bare bands' conductivity masses, averaged over each edge's carriers at 300 K", "program": "The DFT code and BoltzTraP2 26.3.1", "known_error": "We have no test on bands as narrow as its holes', whose masses depend strongly on the functional, and whose real carriers often hop as small polarons, while in our tests the electrons' masses of 12 semiconductors were 8% off HSE06's."}, "notes": ["A carrier's mass is the harmonic mean over directions.", "The distance to the next band is the least at one k-point, among the states within 0.1 eV of the edge.", "Coordinates of k are in the reciprocal axes of the conventional cell.", "The remaining notes are on the crystal's structure and ground state.", "In a wide-gap oxide of Ti, V, Nb, Ta, Mo or W, the gap in r²SCAN is typically 0 to 15% below the measured edge of absorption, by our tests."], "structure": {"cell": {"a": 10.296, "c": 11.936}, "sites": [["Na", "6a", 0, 0, 0.25], ["Ba", "18e", 0.3513, 0, 0.25], ["Ta", "6b", 0, 0, 0], ["O", "36f", 0.0202, 0.1683, 0.4021]], "relaxed_in": "r²SCAN", "starting_structure": "a calculated one from the Materials Project"}, "values": {"electron_mass_mₑ": 1.0, "electron_masses_by_direction_mₑ": {"in the ab plane": 1.5, "along c": 0.6}, "electron_density_of_states_mass_mₑ": 2.3, "effective_density_of_conduction_states_at_300_K_per_cm3": 8.6e+19, "conduction_bottom_at": "zone-boundary point k = (0.5, 0.5, 0)", "distance_to_the_next_conduction_band_eV": 0.44, "hole_mass_mₑ": 4.8, "hole_masses_by_direction_mₑ": {"in the ab plane": 6.1, "along c": 3.4}, "hole_density_of_states_mass_mₑ": 11, "effective_density_of_valence_states_at_300_K_per_cm3": 9.3e+20, "valence_top_at": "zone-boundary point k = (0.5, 0.5, 0)", "distance_to_the_next_valence_band_eV": 0.0}, "ground_state": {"method": "r²SCAN", "program": "dft", "energy_above_hull_meV_per_atom": 0, "magnetic_order": "none"}, "run_times": {"this_property": ["r²SCAN single point with band energies, 5 runs (22 atoms, 32 k-points): from 8 s (bands at 26 k-points) to 50 s (bands at 320 k-points) on 16 vCPUs (AMD EPYC), summing to 2.5 min.", "BoltzTraP2, band interpolation and Boltzmann transport (22 atoms, 13 bands, 420 irreducible k-points): 7 s on 4 vCPUs (AMD EPYC).", "Together these used 40 vCPU-minutes."]}}